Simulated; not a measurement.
{"formula": "Zr5AlPb2", "space_group": "I4/mcm", "property": "surface energy and work function", "of": {"face": "(1 0 0)", "termination": "Zr, with Pb at 0.54 Å beneath it as cut"}, "method": {"name": "r²SCAN on a slab", "program": "dft", "known_error": "In our r²SCAN tests on four faces of Fe and Ni, work functions were 0.25 to 1.0 eV too low, and Fe's mean surface energy matched measurement; other magnets' are untested."}, "notes": ["The slab was started in the crystal's magnetic order, and no other was tried at the face.", "The surface stress is rough: in our test on one face of a metal, it went from 0.8 to 1.9 N/m with the mesh and the thickness.", "The cut breaks 25.3 Zr–Pb (2.99 to 3.28 Å) and 19.0 Zr–Zr (3.40 to 3.65 Å) bonds per nm², for the two new faces together.", "The slab is bare and stoichiometric. A learned potential (PET-OMat) chose its cut and starting positions, from which r²SCAN relaxed it. A reconstruction may have been missed, and no other thickness was tried.", "The values leave out spin–orbit coupling."], "caution": "The crystal's structure or ground state is in some doubt; see the notes after the results.", "values": {"surface_energy_J_per_m2": 1.45, "work_function_eV": 4.06, "tensile_surface_stress_averaged_over_directions_N_per_m": 1.2, "outer_atoms_move_out_from_slab_middle_A": {"Zr": -0.32}}, "structure": {"cell": {"a": 11.329, "c": 5.573}, "sites": [["Zr", "4b", 0, 0.5, 0.25], ["Zr", "16k", 0.0756, 0.2122, 0], ["Al", "4a", 0, 0, 0.25], ["Pb", "8h", 0.1645, 0.6645, 0]], "relaxed_in": "r²SCAN", "starting_structure": "a calculated one from the Materials Cloud three-dimensional crystals database, as copied in the data set Massive Atomic Diversity", "slab": {"atoms": 32, "thickness_A": 11.3, "surface_cell": {"a": 5.57, "b": 11.33, "gamma": 90.0}}}, "ground_state": {"method": "r²SCAN", "program": "dft", "energy_above_hull_meV_per_atom": 0, "magnetic_order": "ferromagnetic", "kind_of_order_is_decided_in_this_method": false}, "notes_on_the_results": {"notes": ["The remaining notes are on the crystal's structure and ground state.", "The magnetic order is undecided, since the lowest states are too close to rank with confidence. DFT often gives a metal weak moments that the real one lacks, so this one's may not be real."]}, "run_times": {"this_property": ["The learned potential PET-OMat, first guess at the structure, which DFT may not use (16 atoms): 7 s on 4 vCPUs (AMD EPYC).", "The learned potential PET-OMat, screening and relaxations of candidate slabs, 3 runs (at most 96 atoms): from 78 s (1 face) to 3.9 min (12 faces) on 16 vCPUs (AMD EPYC), summing to 7.2 min.", "r²SCAN relaxation in a fixed cell, 3 runs (spin-polarised, cell with vacuum): from 2.3 min (32 atoms, 28 k-points, 5 steps) to 21 min (48 atoms, 25 k-points, 8 steps) on 16 vCPUs, summing to 26 min.", "r²SCAN single point, 6 runs (spin-polarised): from 2.4 min (32 atoms, 50 k-points, cell with vacuum) to 10 min (32 atoms, 100 k-points, cell with vacuum) on 16 vCPUs, summing to 31 min.", "Together these used 17 vCPU-hours.", "These runs were for 3 cuts of its faces together."]}}